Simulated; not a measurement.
{"formula": "Zn4OS3", "space_group": "P-43m", "property": "lattice thermal conductivity", "of": {"temperature_K": 300}, "method": {"name": "the phonons' Boltzmann equation with three-phonon, four-phonon and isotope scattering, and wave-like tunnelling between branches, on forces from r²SCAN", "program": "The DFT code, phono3py 4.13 and FourPhonon 1.3, with our own scripts for the force constants", "known_error": "In our test of r²SCAN near 300 K on 44 crystals that are bonded in three dimensions, it lay typically 13% above single crystals' measured values and 50% above polycrystals', and one in ten was off by a factor of 2."}, "notes": ["The conductivity is a mean over directions, for the perfect lattice as it is at 0 K, whether or not that survives to this temperature.", "The force constants were fitted to the forces in 78 randomly displaced supercells, with Born charges found by perturbation theory with r²SCAN.", "The strongest bonds set the cubic forces' share, which says little of a loosely held atom.", "The carriers' medians are weighted by the heat that each mode carries, and that of the free path needn't be the product of the other two. These medians follow whichever modes still carry the heat, so more scattering can raise them.", "Branches are counted from the lowest at each wavevector.", "The phonons' mesh has 1,331 wavevectors, and a listed mode's share of the heat is that of all its equivalent wavevectors together. The modes nearest Γ also stand for the longer waves that the mesh misses, so their shares, and those of the lowest frequencies, depend on the mesh. The four-phonon rates are sampled at random, so the lifetime and share of a mode that is scattered mostly that way can be far off.", "Tunnelling between branches is in the conductivity, and is left out of the shares of the heat and of the medians.", "The crystal is taken as perfectly ordered, and any mixing of its elements on one kind of site, as in a solid solution, would usually lower the conductivity, and greatly if their masses differ widely.", "Wavevectors q are in the reciprocal axes of the conventional cell.", "The remaining notes are on the crystal's structure and ground state.", "The gap of an oxide of Zn, Cd, In or tetravalent Sn in r²SCAN is often half the real one."], "structure": {"cell": {"a": 5.178}, "sites": [["Zn", "4e", 0.2276, 0.2276, 0.2276], ["O", "1a", 0, 0, 0], ["S", "3c", 0, 0.5, 0.5]], "relaxed_in": "r²SCAN", "starting_structure": "a calculated one from the Open Quantum Materials Database"}, "values": {"conductivity_W_per_m_K": 21, "isotopically_pure_conductivity_W_per_m_K": 22, "conductivity_in_100_nm_grains_W_per_m_K": 7.3, "frequency_below_which_heat_is_carried_in_100_nm_grains_cm-1": {"50%": 67, "90%": 148}, "percent_of_heat_by_the_lowest_three_branches_in_100_nm_grains": 72, "lattice_thermal_diffusivity_mm2_per_s": 10, "isochoric_heat_capacity_MJ_per_m3_K": 2.11, "heat_carriers": {"median_free_path_nm": 240, "median_speed_km_per_s": 2.9, "median_lifetime_ps": 87, "percent_of_heat_capacity_that_carries_half_the_heat": 0.68}, "frequency_below_which_heat_is_carried_cm-1": {"50%": 48, "90%": 95}, "percent_of_heat_by_frequency_cm-1": {"0 to 20": 12, "20 to 40": 21, "40 to 60": 32, "60 to 80": 21, "80 to 100": 5, "100 to 120": 2, "120 to 140": 2, "140 to 160": 3, "over 160": 2}, "percent_of_heat_by_branch": {"1": 34, "2": 26, "3": 30, "4": 0, "5": 0, "6": 1, "7 to 24": 9}, "modes_that_carry_the_most_heat": [{"branch": 3, "at": "q = (1/11, 1/11, 0)", "equivalent_wavevectors": 12, "frequency_cm-1": 46, "speed_km_per_s": 5.4, "lifetime_ps": 190, "percent_of_heat": 11.4}, {"branch": 3, "at": "q = (1/11, 0, 0)", "equivalent_wavevectors": 6, "frequency_cm-1": 30, "speed_km_per_s": 5.2, "lifetime_ps": 210, "percent_of_heat": 6.7}, {"branch": 1, "at": "q = (1/11, 0, 0)", "equivalent_wavevectors": 6, "frequency_cm-1": 18, "speed_km_per_s": 3.1, "lifetime_ps": 400, "percent_of_heat": 4.6}, {"branch": 2, "at": "q = (1/11, 0, 0)", "equivalent_wavevectors": 6, "frequency_cm-1": 18, "speed_km_per_s": 3.1, "lifetime_ps": 400, "percent_of_heat": 4.6}, {"branch": 3, "at": "q = (2/11, 1/11, 0)", "equivalent_wavevectors": 24, "frequency_cm-1": 70, "speed_km_per_s": 4.9, "lifetime_ps": 47, "percent_of_heat": 3.7}, {"branch": 1, "at": "q = (2/11, 1/11, 0)", "equivalent_wavevectors": 24, "frequency_cm-1": 33, "speed_km_per_s": 2.9, "lifetime_ps": 120, "percent_of_heat": 3.2}, {"branch": 1, "at": "q = (3/11, 2/11, 1/11)", "equivalent_wavevectors": 48, "frequency_cm-1": 49, "speed_km_per_s": 2.3, "lifetime_ps": 100, "percent_of_heat": 3.0}, {"branch": 3, "at": "q = (2/11, 0, 0)", "equivalent_wavevectors": 6, "frequency_cm-1": 60, "speed_km_per_s": 5.0, "lifetime_ps": 120, "percent_of_heat": 2.6}], "heat_capacity_weighted_anharmonic_linewidth_percent_of_frequency": 2.3, "cubic_forces_at_classical_thermal_displacements_percent_of_harmonic": 21, "four_phonon_percent_of_heat_carrying_phonons_scattering": 18, "tunnelling_percent_of_conductivity": 1}, "ground_state": {"method": "r²SCAN", "program": "dft", "energy_above_hull_meV_per_atom": 79, "magnetic_order": "none"}, "notes_on_the_results": {"notes": ["The conductivity would be 24% higher without four-phonon scattering, and unchanged in the relaxation-time approximation.", "Our own correction for the longest sound waves, which phono3py's mesh samples poorly, gives 14% of the conductivity.", "The grains' walls are taken to scatter every phonon. The conductivity in grains includes 0.24 W/(m K) of tunnelling, which was calculated again with the walls' scattering added to the modes' widths.", "By the fitted force constants, the lowest optical mode at Γ is 97 cm⁻¹, with 83% of its kinetic energy on Zn and 17% on S; and the lowest mode of the waves that double the cell, at R, is 68 cm⁻¹, with 73% of its kinetic energy on Zn and 27% on S. A mode can be low because its atoms are heavy, so these shares needn't show which atom is held most loosely.", "A separate calculation of its harmonic spectrum, by frozen waves, found no imaginary mode at its own wavevectors."]}, "run_times": {"this_property": ["Drawing of randomly displaced supercells: 1 s on 4 vCPUs (AMD EPYC).", "r²SCAN single point, 50 runs: from 7 s (40 atoms, 12 k-points) to 17 s (40 atoms, 24 k-points) on 16 vCPUs (AMD EPYC), summing to 8.9 min.", "r²SCAN single point, 32 runs: from 15 s (24 atoms, 18 k-points) to 42 s (32 atoms, 16 k-points) on 4 vCPUs (AMD EPYC), summing to 12 min.", "r²SCAN DFPT permittivity and Born charges with their ground state (8 atoms, 108 k-points, further k-points of its own for the field's response): 33 s on 4 vCPUs (Intel Xeon 6975P-C).", "phono3py and FourPhonon, phonon Boltzmann transport with three-phonon scattering and randomly sampled four-phonon processes, after a fit of force constants to given forces (8 atoms, 1,331 three-phonon q-points): 65 s on 16 vCPUs (AMD EPYC).", "Together these used 3.5 vCPU-hours."]}}